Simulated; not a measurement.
{"material": "amorphous SiO₂/largely crystalline HfO₂ with an oxide layer of 75% Th and 25% Mo", "family": "dipole layers between amorphous silica and largely crystalline hafnia", "design": {"dopant": "Mo", "codopant": "Th", "share": 75}, "added_cations_1e14_per_cm2": {"Mo": 1.81, "Th": 5.44}, "method": "Learned potentials made this structure. NEP89 quenched the two films, and PET-MAD relaxed them, and then, with every mass set to 25 u, melted the middle of the stack at 5000 K, held it at 3200 K for 4.5 ps, cooled it to 1400 K in 9 ps and then to 100 K, and relaxed it. r²SCAN at 500 eV (PAW, Γ point, dipole correction) then relaxed it for up to 12 steps, towards 0.12 eV/Å. Atoms tagged 0 stayed where the potentials put them, and those tagged 2 moved as one body. The undoped stacks' and crystalline oxides' values were calculated beforehand in the DFT code, with the same PAW files. A threshold shift is the vacuum step of a blank, which is the same stack with a layer of HfO₂, less this stack's.", "check_against_measurements": "This method missed its check: for six elements, differences between mean shifts were 0.32 V off, where 0.25 was allowed and predicting no change gives 0.44. That supports a large change's direction, and not its size. The other quantities are unchecked. No measured shift was compared for Mo. No measured shift was compared for Th.", "limits": "There is no silicon channel, gate metal or fixed charge, and the layer was put at the interface by hand. The potentials have no explicit long-range electrostatics. PET-MAD's energies favour large dipoles more than r²SCAN's do, so it probably exaggerates differences between layers. The slab's free faces can set its gap. The melt's height is fixed by an assumed volume for each oxide, which the added thickness mostly repeats.", "note": "This is one small glass. Its step scatters from glass to glass by 0.6 to 1.2 V, depending on the layer, so only the mean of many is a prediction. A state's shares are as the DFT code divides it among the atoms, and another division would give other shares.", "zero_of_the_shifts": "The blank only adds HfO₂ to HfO₂, which should shift nothing, yet its vacuum step lies 0.26 ± 0.05 V from that of the stack with no layer, for an unknown cause. So the zero of these shifts is unsure by about that much, and those from the blank were mostly more negative than the measured ones.", "threshold_shift_of_all_cells_V": {"mean": -0.302, "standard_error": 0.068, "cells": 125, "mean_from_the_stack_with_no_layer": -0.033}, "r2SCAN": {"vacuum_step_hafnia_less_silica_eV": -2.15, "slab_gap_eV": 2.414, "highest_filled_state_shares": {"O": 0.94, "Si": 0.02, "Hf": 0.0, "Th": 0.03, "Mo": 0.01}, "lowest_empty_state_shares": {"O": 0.39, "Si": 0.0, "Hf": 0.03, "Th": 0.03, "Mo": 0.55}, "threshold_shift_V": 0.475, "largest_force_left_eV_per_angstrom": 0.092, "dopants": {"Mo": {"effective_coordination_number": 4.23, "oxygen_bond_angstrom": 1.821, "share_of_its_oxygens_on_Si": 0.0, "share_of_its_oxygens_on_Hf": 0.7}, "Th": {"effective_coordination_number": 5.8, "oxygen_bond_angstrom": 2.347, "share_of_its_oxygens_on_Si": 0.28, "share_of_its_oxygens_on_Hf": 0.55}}, "Si_O_Si_bridges": 43, "oxygens_on_one_Si": 10, "O_O_bonds": 0}, "structure_from_the_learned_potentials": {"cell_angstrom": [10.5, 10.5, 30.0], "elements": "O O O Si O O O Si Si Si O O O O Si O O O O O O O O O O Si Si O O O Si Si O Si O O Si O O O Si Si Si O Si O O Si O O O O O O O O Si O Si O O Si Si O Si O Si Si O Si O O O Hf O O Hf O O Hf O O O Hf O O Hf Hf Hf O O Hf Hf O O O Hf Hf O O O O O O O Hf O Hf Hf Hf O O O O O O O Hf O O Hf O O Hf O Hf O O O Hf Hf O Hf O O O O O O O O Hf Hf O O Th Th Th O O Th O O O O O Mo O Mo Th O Th O O O O O O O O", "tags": "10011101101011011000001010011010111000100000101001110010001011000011011122122111111212222111221121222212211112121222111122112111111121211222212111111111111111111111111111", "positions_angstrom": [[9.762, 1.006, 13.066], [8.244, 7.063, 5.105], [1.873, 1.411, 6.924], [1.665, 4.805, 13.509], [3.965, 6.936, 12.073], [2.318, 6.434, 10.142], [1.326, 9.439, 7.193], [7.503, 6.229, 11.027], [9.908, 2.626, 9.593], [7.905, 9.722, 8.4], [8.539, 9.743, 11.695], [9.821, 8.393, 6.383], [8.72, 5.763, 11.967], [2.065, 3.4, 12.732], [4.308, 3.884, 6.313], [2.582, 1.092, 11.479], [6.2, 5.443, 11.645], [9.495, 9.501, 8.73], [7.973, 9.884, 5.189], [5.726, 4.216, 5.59], [7.394, 2.097, 5.457], [3.8, 10.243, 7.418], [8.997, 1.585, 10.458], [7.485, 3.846, 7.506], [7.588, 5.942, 9.412], [7.238, 3.66, 5.893], [0.405, 1.994, 6.673], [0.748, 2.763, 10.481], [4.852, 3.847, 12.956], [1.698, 5.361, 7.66], [5.81, 10.188, 13.689], [2.68, 9.256, 8.041], [3.127, 3.657, 10.407], [1.957, 10.128, 11.014], [5.612, 3.32, 10.244], [7.784, 0.582, 7.519], [1.443, 4.853, 6.129], [3.001, 4.612, 5.619], [8.579, 3.629, 17.887], [8.394, 4.509, 5.115], [8.338, 4.94, 8.364], [3.43, 1.327, 7.314], [1.965, 6.646, 8.599], [0.536, 7.417, 8.656], [7.069, 9.348, 11.188], [4.382, 4.26, 7.917], [9.253, 4.083, 9.404], [0.031, 8.687, 7.786], [7.431, 8.528, 7.362], [2.51, 9.764, 9.552], [0.909, 7.439, 16.557], [5.982, 10.148, 12.05], [0.649, 3.451, 6.036], [0.347, 5.81, 5.326], [6.918, 9.79, 9.641], [4.195, 2.248, 6.226], [9.213, 5.822, 5.641], [9.158, 5.789, 7.268], [5.97, 3.818, 11.767], [9.852, 1.128, 5.793], [5.397, 8.66, 14.038], [2.149, 2.681, 11.276], [8.248, 0.815, 5.966], [3.086, 7.684, 7.98], [8.273, 8.459, 5.946], [10.147, 2.132, 8.069], [2.448, 7.102, 11.623], [4.277, 3.346, 9.308], [3.798, 1.894, 8.786], [9.54, 0.491, 11.553], [2.12, 8.71, 11.824], [7.0, 7.747, 11.286], [9.197, 1.008, 22.619], [5.273, 9.844, 23.32], [9.847, 1.998, 19.407], [3.999, 2.702, 24.518], [5.472, 6.165, 23.008], [7.853, 9.075, 19.932], [9.602, 7.842, 22.186], [5.439, 4.343, 20.076], [2.017, 6.409, 21.304], [6.958, 5.808, 14.665], [10.478, 10.248, 20.616], [2.893, 7.727, 24.264], [4.914, 9.829, 18.687], [1.105, 4.378, 22.825], [5.366, 2.632, 22.977], [7.826, 0.965, 24.156], [0.435, 6.374, 22.807], [10.112, 9.042, 18.082], [4.09, 7.369, 16.103], [5.554, 0.538, 20.309], [2.652, 4.381, 24.127], [3.454, 9.682, 24.713], [9.025, 3.743, 22.155], [7.256, 6.901, 21.991], [0.034, 2.576, 23.084], [1.813, 0.706, 20.36], [6.072, 8.113, 23.809], [6.921, 5.952, 24.505], [3.859, 4.285, 22.482], [6.387, 4.35, 22.601], [3.076, 7.496, 18.605], [8.787, 9.486, 24.118], [1.198, 8.322, 23.355], [2.06, 4.392, 20.814], [7.438, 5.176, 19.858], [9.011, 10.476, 19.144], [9.076, 3.795, 19.99], [8.048, 7.586, 23.679], [0.228, 4.771, 20.079], [9.195, 2.635, 24.637], [2.773, 2.373, 16.538], [1.522, 2.711, 24.69], [1.623, 6.136, 24.569], [1.177, 0.719, 23.149], [5.376, 1.408, 16.817], [7.062, 7.274, 20.041], [0.985, 4.439, 17.355], [8.706, 0.717, 17.18], [10.284, 9.815, 22.556], [3.926, 7.755, 22.606], [9.31, 2.384, 15.313], [7.189, 2.09, 17.35], [6.21, 0.022, 24.895], [3.661, 0.992, 17.666], [3.314, 9.716, 16.755], [1.477, 2.487, 21.256], [0.522, 0.139, 15.76], [3.439, 7.769, 20.581], [9.109, 0.451, 14.858], [5.748, 7.101, 18.371], [7.959, 4.278, 24.003], [9.18, 5.934, 15.955], [6.49, 0.903, 22.591], [4.761, 4.88, 16.323], [5.988, 3.586, 18.359], [6.72, 2.717, 24.486], [9.351, 6.011, 24.015], [3.876, 0.905, 22.642], [4.078, 5.993, 24.527], [1.31, 9.433, 17.024], [2.752, 1.101, 24.288], [3.467, 4.511, 19.408], [7.238, 0.119, 14.39], [2.744, 5.631, 17.095], [6.92, 5.276, 16.94], [4.558, 2.856, 14.941], [2.529, 9.468, 20.841], [0.393, 10.397, 10.941], [8.6, 4.372, 13.742], [4.754, 0.859, 14.072], [5.134, 6.342, 20.788], [8.335, 7.083, 18.098], [7.296, 3.156, 12.394], [1.538, 6.148, 12.586], [9.515, 7.477, 16.756], [5.509, 2.57, 20.916], [4.889, 8.466, 17.352], [4.973, 6.526, 13.887], [3.696, 1.314, 19.661], [0.231, 2.471, 17.053], [2.827, 5.064, 14.647], [7.176, 1.093, 19.259], [1.546, 0.569, 18.33], [5.386, 9.301, 21.236], [9.002, 8.686, 15.623], [0.24, 4.514, 14.174], [6.849, 3.297, 15.706], [6.267, 8.955, 16.532]]}, "structure_after_r2SCAN": {"cell_angstrom": [10.5, 10.5, 30.0], "elements": "O O O Si O O O Si Si Si O O O O Si O O O O O O O O O O Si Si O O O Si Si O Si O O Si O O O Si Si Si O Si O O Si O O O O O O O O Si O Si O O Si Si O Si O Si Si O Si O O O Hf O O Hf O O Hf O O O Hf O O Hf Hf Hf O O Hf Hf O O O Hf Hf O O O O O O O Hf O Hf Hf Hf O O O O O O O Hf O O Hf O O Hf O Hf O O O Hf Hf O Hf O O O O O O O O Hf Hf O O Th Th Th O O Th O O O O O Mo O Mo Th O Th O O O O O O O O", "tags": "10011101101011011000001010011010111000100000101001110010001011000011011122122111111212222111221121222212211112121222111122112111111121211222212111111111111111111111111111", "positions_angstrom": [[9.771, 1.031, 12.995], [8.244, 7.063, 5.105], [1.873, 1.411, 6.924], [1.684, 4.827, 13.478], [4.038, 7.086, 11.925], [2.295, 6.433, 10.144], [1.326, 9.439, 7.193], [7.521, 6.223, 11.017], [9.896, 2.633, 9.577], [7.905, 9.722, 8.4], [8.547, 9.738, 11.673], [9.821, 8.393, 6.383], [8.727, 5.726, 11.953], [2.048, 3.425, 12.694], [4.308, 3.884, 6.313], [2.568, 1.119, 11.457], [6.21, 5.421, 11.603], [9.495, 9.501, 8.73], [7.973, 9.884, 5.189], [5.726, 4.216, 5.59], [7.394, 2.097, 5.457], [3.8, 10.243, 7.418], [8.972, 1.588, 10.417], [7.485, 3.846, 7.506], [7.595, 5.963, 9.401], [7.238, 3.66, 5.893], [0.405, 1.994, 6.673], [0.73, 2.784, 10.471], [4.835, 3.847, 12.879], [1.698, 5.361, 7.66], [5.79, 10.207, 13.646], [2.68, 9.256, 8.041], [3.12, 3.676, 10.377], [1.948, 10.155, 10.991], [5.62, 3.303, 10.201], [7.784, 0.582, 7.519], [1.443, 4.853, 6.129], [3.001, 4.612, 5.619], [8.538, 3.596, 17.766], [8.394, 4.509, 5.115], [8.338, 4.94, 8.364], [3.43, 1.327, 7.314], [1.965, 6.646, 8.599], [0.536, 7.417, 8.656], [7.071, 9.334, 11.184], [4.382, 4.26, 7.917], [9.251, 4.093, 9.404], [0.031, 8.687, 7.786], [7.431, 8.528, 7.362], [2.524, 9.766, 9.55], [0.867, 7.388, 16.445], [5.981, 10.16, 12.014], [0.649, 3.451, 6.036], [0.347, 5.81, 5.326], [6.913, 9.747, 9.635], [4.195, 2.248, 6.226], [9.213, 5.822, 5.641], [9.158, 5.789, 7.268], [5.974, 3.796, 11.717], [9.852, 1.128, 5.793], [5.436, 8.674, 14.007], [2.14, 2.702, 11.241], [8.248, 0.815, 5.966], [3.086, 7.684, 7.98], [8.273, 8.459, 5.946], [10.147, 2.132, 8.069], [2.486, 7.162, 11.583], [4.274, 3.345, 9.291], [3.798, 1.894, 8.786], [9.533, 0.495, 11.497], [2.084, 8.746, 11.819], [7.013, 7.731, 11.342], [9.116, 0.951, 22.472], [5.193, 9.788, 23.173], [9.821, 1.97, 19.289], [3.919, 2.645, 24.37], [5.392, 6.108, 22.86], [7.831, 9.044, 19.828], [9.524, 7.788, 22.043], [5.379, 4.296, 19.948], [1.962, 6.364, 21.178], [6.91, 5.743, 14.593], [10.424, 10.196, 20.479], [2.812, 7.671, 24.116], [4.834, 9.811, 18.572], [1.024, 4.321, 22.677], [5.286, 2.575, 22.83], [7.746, 0.908, 24.008], [0.354, 6.317, 22.66], [10.07, 8.999, 17.95], [4.115, 7.341, 15.958], [5.495, 0.488, 20.158], [2.572, 4.324, 23.979], [3.373, 9.626, 24.565], [8.934, 3.676, 22.025], [7.188, 6.838, 21.853], [-0.046, 2.519, 22.937], [1.754, 0.667, 20.222], [5.991, 8.056, 23.662], [6.841, 5.896, 24.357], [3.778, 4.228, 22.334], [6.306, 4.294, 22.453], [3.018, 7.5, 18.454], [8.706, 9.429, 23.97], [1.118, 8.266, 23.207], [1.983, 4.358, 20.671], [7.372, 5.155, 19.719], [8.976, 10.428, 18.997], [9.004, 3.756, 19.849], [7.967, 7.53, 23.531], [0.115, 4.777, 20.045], [9.115, 2.578, 24.49], [2.713, 2.332, 16.411], [1.441, 2.654, 24.542], [1.542, 6.079, 24.421], [1.096, 0.662, 23.002], [5.313, 1.398, 16.724], [7.0, 7.258, 19.915], [0.981, 4.412, 17.382], [8.68, 0.691, 17.042], [10.203, 9.758, 22.408], [3.846, 7.698, 22.458], [9.32, 2.367, 15.204], [7.149, 2.044, 17.232], [6.13, -0.035, 24.748], [3.597, 0.934, 17.533], [3.268, 9.666, 16.612], [1.418, 2.45, 21.121], [0.502, 0.105, 15.642], [3.383, 7.731, 20.438], [9.097, 0.415, 14.76], [5.666, 7.054, 18.264], [7.878, 4.222, 23.855], [9.12, 5.881, 15.867], [6.409, 0.847, 22.443], [4.748, 4.832, 16.294], [5.968, 3.527, 18.269], [6.64, 2.66, 24.338], [9.271, 5.954, 23.867], [3.796, 0.849, 22.494], [3.997, 5.936, 24.379], [1.272, 9.381, 16.891], [2.671, 1.044, 24.141], [3.409, 4.494, 19.287], [7.2, 0.184, 14.35], [2.739, 5.602, 17.004], [6.913, 5.249, 16.868], [4.545, 2.847, 14.872], [2.473, 9.428, 20.709], [0.387, 10.422, 10.872], [8.599, 4.3, 13.715], [4.688, 0.838, 14.002], [5.064, 6.306, 20.664], [8.272, 7.073, 17.983], [7.285, 3.117, 12.346], [1.651, 6.204, 12.607], [9.474, 7.444, 16.634], [5.446, 2.517, 20.775], [4.84, 8.427, 17.237], [5.016, 6.55, 13.73], [3.621, 1.291, 19.525], [0.24, 2.465, 16.912], [2.86, 5.031, 14.603], [7.13, 1.04, 19.132], [1.49, 0.521, 18.193], [5.34, 9.224, 21.079], [8.992, 8.647, 15.473], [0.264, 4.57, 14.155], [6.823, 3.26, 15.603], [6.246, 8.952, 16.49]]}, "run_times": ["melt and quench of 2 cells with the learned potential PET-MAD, 64 runs (170 atoms): 2,316 to 6,025 s each on 4 vCPUs (AMD EPYC, Intel Xeon).", "r²SCAN relaxation, 127 runs (170 atoms): 137 to 1,621 s each on 16 vCPUs (AMD EPYC, Intel Xeon).", "HSE06 single point, 4 runs (170 atoms): 528 to 2,302 s each on 16 vCPUs (AMD EPYC, Intel Xeon)."]}